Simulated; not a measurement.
{"formula": "K2Ge(IO3)6", "space_group": "R-3", "property": "point defect", "of": {"defect": "O vacancy", "site": ["O", "18f", 0.0641, 0.5362, 0.1205]}, "method": {"name": "r²SCAN supercell at one k-point, searched from several starting structures in PBEsol, corrected for its size, and set against HSE06's band edges", "program": "VASP 6.6.1, with our DFT code for the band edges and the permittivity, and pydefect 0.10.1 for the correction", "known_error": "Seven anion vacancies' levels were 0.6 eV from measured ones on average; formation energies were 0.5 eV off for Schottky and Frenkel pairs, nearly all in halides, and a like calculation of neutral oxygen vacancies was 0.8 eV off."}, "notes": ["The remaining notes are on the crystal's structure and ground state.", "The gap in r²SCAN is typically 20 to 30% too narrow, by our tests."], "caution": "Some of these results are doubtful; see the notes after them.", "values": {"host_band_gap_eV": 4.53, "stable_charges": [2, 0], "further_charges_may_be_stable": true, "transition_levels": [{"charges": "+2/0", "above_valence_band_eV": 1.75, "below_conduction_band_eV": 2.78}], "formation_energy_with_fermi_level_at_valence_band_top_eV": {"+2": -2.17, "+1": -0.28, "0": 1.33}, "formation_energy_with_fermi_level_in_mid_gap_eV": 1.33, "growth_for_these_energies": {"chemical_potentials_from_elements_at_0_K_eV": {"O": 0.0}, "in_equilibrium_with": ["solid GeO₂ from the Materials Project", "solid KIO₃ from the Materials Project"]}, "capture_of_a_carrier": {"charge_before": 2, "captures": "electron", "zero_phonon_line_eV": 2.64, "relaxation_energy_eV": 2.01, "mean_phonon_energy_meV": 18, "huang_rhys_factor": 109.1, "classical_barrier_to_nonradiative_capture_eV": 0.05, "emission_peak_if_radiative_eV": null, "emission_width_at_300_K_eV": null}}, "structure": {"cell": {"a": 11.167, "c": 11.394}, "sites": [["K", "6c", 0, 0, 0.3244], ["Ge", "3a", 0, 0, 0], ["I", "18f", 0.0208, 0.4104, 0.7742], ["O", "18f", 0.0532, 0.5716, 0.3611], ["O", "18f", 0.0641, 0.5362, 0.1205], ["O", "18f", 0.0794, 0.1556, 0.1013]], "relaxed_in": "r²SCAN", "starting_structure": "a measured one from the Crystallography Open Database"}, "ground_state": {"method": "r²SCAN", "program": "our DFT code", "energy_above_hull_meV_per_atom": 0, "magnetic_order": "none"}, "notes_on_the_results": {"notes": ["Charges from +2 to 0 were calculated, in a supercell of 54 atoms whose images lie 10.0 Å apart. There, at one mean-value k-point, away from Γ, VASP relaxed seven defect structures with PBEsol, and then, with r²SCAN, the best at each charge that the defect held. A relaxation stops, often at its first step in the second functional, once it is predicted to gain under 4 meV more in the first or 8 meV in the second, and that gain is counted. One that runs out of steps may have up to 50 meV left. The size correction (after Kumagai and Oba) uses a static permittivity of 11.4 to 13.1 by axis. Of three sites it is on the one that is lowest at a charge of +2, by 0.24 and 0.43 eV in PBEsol. Its other charges were started only there, and on another site its levels may differ.", "Aligned by the mean electrostatic potential, HSE06's valence-band top lies 0.61 eV below r²SCAN's, and its conduction-band bottom 0.28 eV above r²SCAN's, whose gap is 3.64 eV with the supercell's settings. These values leave out spin–orbit coupling, which narrows the ground state's gap by 0.05 eV. Unless it is said below, a deep level stays put while those edges move, so its depth changes by that edge's shift.", "The level (+2/0) takes more than one electron at once (negative U), and there the charge +1 lies 0.14 eV higher.", "At a charge of +2, its nearest I (at first 1.81 Å away) moves about 0.4 Å outwards. At a charge of 0, its nearest I (at first 1.81 Å away) moves by under 0.05 Å on average.", "By these energies the crystal can't form from I₂ and O₂ at 1000 K and 1 bar (−1.06 eV for I and −1.10 eV for O), so the growth that needs the least of those gases is taken, whether or not it is the best.", "At a charge of +2 the defect can capture an electron from the conduction-band bottom, which frees 2.64 eV. The atoms then move, by 10.1 amu^½ Å in mass-weighted distance, and give 2.01 eV to phonons, so the emission peaks at 0.64 eV. Of that relaxation, 0.20 eV is the correction for the cell's size, mostly for the ions' polarisation beyond it. The motion and its forces are only those within the cell. By the forces that set off that motion, the phonons' mean energy is 18 meV, and so the Huang–Rhys factor is 109. That makes the band 0.45 eV wide at half its height in the cold, and 0.77 eV at 300 K. The two states' parabolas cross 0.05 eV up, which is the classical barrier to capture without light. Any error in HSE06's gap passes into these energies. This capture is at the level (+2/+1), 1.88 eV above the valence-band top and 2.64 eV below the conduction-band bottom. That isn't among the levels above, since the state at a charge of +1 misses being stable by 0.14 eV where it comes nearest. In that state, with one unpaired electron and 68% of the atoms' spin on one I and one O, its nearest I (at first 1.81 Å away) moves about 0.15 Å outwards. Stiff modes rule the phonons' mean energy, so the Huang–Rhys factor is a lower bound. By these energies so much of what the capture frees goes to phonons that it would hardly give light, so its peak and width are only for information. The electron is taken from its band's edge, though by this method it first traps itself in this crystal, by 0.90 eV, which would lower the zero-phonon line by as much. In our tests in GaN, this method's emission peaks were 0.15 to 0.9 eV too low.", "No run was made at a negative charge, since the search stops where PBEsol shows no level of the defect's own for more electrons, so such a state isn't ruled out.", "With the Fermi level less than 1.08 eV above the valence-band top its energy is below zero, so it would form until it had pushed the Fermi level back.", "HSE06 often makes so wide a gap too narrow, by a few tenths of an eV or, in the widest, by over 2 eV, so levels may lie further from one edge or both than is given, and one just inside the true gap may be missed. The edges' error also passes into the formation energies of charged states, and of those with a shallow or localised carrier."]}, "run_times": {"this_property": ["Our DFT code, HSE06 single point with band energies (27 atoms, 3×3×3 k-mesh, bands at 2 k-points): 2.0 min on 16 vCPUs (Intel Xeon).", "Our DFT code, r²SCAN single point with band energies (27 atoms, 54 k-points, bands at 4 k-points): 11 s on 16 vCPUs (Intel Xeon).", "Our DFT code, r²SCAN DFPT Γ-point phonons, permittivity and Born charges with their ground state (27 atoms, 3×3×3 k-mesh, further k-points of its own for the field's response): 81 s on 16 vCPUs (Intel Xeon).", "pydefect, finite-size charge corrections, 10 runs: 2 to 3 s each on 4 vCPUs, summing to 23 s.", "Its runs, timed or not, include those on the perfect crystal, and any on an element, but not those behind its hull of competing phases."]}}